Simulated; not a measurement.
{"subject": "Diffusion of Zn in place of Ru, with one Ru vacancy, along the Σ3 (112)[1-10] symmetric tilt boundary of RuAl (CsCl type)", "series": ["Vacancies, alone or with a guest, diffusing along the Σ3 (112)[1-10] symmetric tilt boundary of RuAl (CsCl type), in which the moving element changes", "Diffusion of Zn in place of Ru, with one Ru vacancy, along grain boundaries of RuAl (CsCl type), in which the boundary changes"], "method": "Plane-wave PAW r²SCAN, at a cutoff of 450 eV, with no spin–orbit coupling, zero-point energy, tunnelling or entropy. The periodic cell has 176 sites and one defect, 9.9 Å from its images. Its size is fixed, as are the atoms at its second boundary, 13.5 Å away. The perfect crystal's cell has 128 sites, and meshes that are about as dense. A learned potential proposed the defect's forms and the hops between them, some of several atoms at once, within about 4.5 Å of the boundary. An optimiser of ours then relaxed on r²SCAN's forces the forms that might be lowest, and the forms and saddles of the lowest routes, aiming at 0.03 eV/Å, on 4 k-points and with a Gaussian smearing of 0.25 eV. Those runs had no spin. It passed by those of the host's hops that the potential, corrected by the case's DFT results, put about 0.3 eV or more under their route's top. Hops in which atoms pass from site to site in a ring round the cell, or that take an antisite about half its width from the rest of the defect, were left out. Each relaxed hop was traced from end to end, in steps that move no atom by more than about 1 Å, so a short one may have no points but its ends and its top. No frequencies were calculated. Each energy is a single point on 24 k-points, with a search for lower electronic states, extrapolated from a smearing of 0.15 eV. There the program solves a few k-points and interpolates to the rest, and the search's trials take a coarser mesh. The other methods are such single points on r²SCAN's deciding structures, on 24 k-points, scaled to their own volume of RuAl: PBEsol (360 eV, lengths × 0.9975) and RPBE (360 eV, lengths × 1.0131). Lengths, charges and moments are r²SCAN's. A route is a chain of hops that carries Zn on without end, at least partly along the named direction, and its migration barrier is its highest point over that defect's lowest form. A guest and its vacancy or extra atom travel together, within about half the cell's width, so routes on which they part are left out. Of the host's atoms only Ru was sent from site to site, so forms and routes with antisites weren't sought, though any that turned up count. They could raise or lower the barrier. Each migration barrier counts from the lowest state in its own cell, so where the boundary binds the mover it can have a higher one than the crystal and still carry more.", "known_errors": "In random cases without a gap, a second search, twice as hard and on another potential, changed the easiest direction's value by 0.03 eV on average (2% of the mean value), and by over 0.1 eV in 4 of 32, and the other direction's by 0.02 eV on average (1% of the mean value), and by over 0.1 eV in 3 of 32. In tests, mostly of metals' grain boundaries, a new search in a cell of about twice the area changed the easiest direction's value by 0.15 eV on average (8% of the mean value), and by over 0.1 eV in 7 of 12, and the other direction's by 0.13 eV on average (6% of the mean value), and by over 0.1 eV in 3 of 11. One ordered boundary or interface at 0 K isn't a real one, which is more disordered and has many routes. ", "lab_check": "Too few measurements could be compared to pass or fail our migration barriers in conducting compounds. The mean error of r²SCAN was 1.56 eV for 3 loosely measured activation energies of guests in films of TiN (205% of their size, with all of ours too high). Such measurements disagree widely, and a film may have open gaps between its grains.", "clean_boundary": {"method": "r²SCAN", "crystal": "CsCl type", "sigma": 3, "disorientation_deg": 60.0, "energy_J_m2": 0.633, "excess_volume_A": 0.14, "work_of_separation_J_m2": 4.86, "roomiest_hole_radius_A": 1.87, "roomiest_hole_radius_in_the_bulk_A": 1.67, "repeat_in_coincidence_cells": 1, "found_by": "A search of 1,492 trials on interatomic potentials, ranked by the learned PET-MAD, varied the grains' slide, the boundary's number of atoms and its repeat, at the crystal's composition. r²SCAN relaxed the lowest candidates, and this is the lowest of those that ended soundly, or the simplest that ties with it."}, "doubts": ["Some of these results are doubtful; see the notes after them."], "in_the_perfect_crystal": [{"defect": "Zn in place of Ru, with one Ru vacancy", "searched": {"PET-MAD": {"starts": 20, "forms": 5, "paths": 9}, "r²SCAN": {"forms": 6, "paths": 5}}, "forms": [{"form": "A", "Zn": {"neighbours_A": {"Al": [2.69, 2.69, 2.69, 2.69, 2.69, 2.69, 2.69, 2.69], "Ru": [2.9, 2.9, 2.91, 2.91, 2.91, 2.91]}, "next_atom_beyond_those_A": 4.22, "Voronoi_volume_A3": 14.2, "from_the_nearest_Ru_site_A": 0.0, "Bader_charge_e": -0.32}, "emptiest_Ru_site_before_it_was_emptied": {"neighbours_A": {"Al": [2.58, 2.58, 2.58, 2.58, 2.58, 2.58, 2.58, 2.58], "Ru": [2.98, 2.98, 2.98, 2.98, 2.98, 2.98]}, "next_atom_beyond_those_A": 4.22, "Voronoi_volume_A3": 13.3}, "nearest_atom_to_that_site_now_A": 2.57, "Zn_to_that_A": 5.97, "over_the_lowest_form_eV": {"r²SCAN": 0.0}}, {"form": "B", "Zn": {"neighbours_A": {"Al": [2.65, 2.65, 2.65, 2.65, 2.74, 2.74, 2.74, 2.74], "Ru": [2.83, 2.88, 2.88, 2.88, 2.88]}, "next_atom_beyond_those_A": 4.15, "Voronoi_volume_A3": 14.5, "from_the_nearest_Ru_site_A": 0.1, "Bader_charge_e": -0.42}, "emptiest_Ru_site_before_it_was_emptied": {"neighbours_A": {"Al": [2.58, 2.58, 2.58, 2.58, 2.58, 2.58, 2.58, 2.58], "Ru": [2.98, 2.98, 2.98, 2.98, 2.98, 2.98]}, "next_atom_beyond_those_A": 4.22, "Voronoi_volume_A3": 13.3}, "nearest_atom_to_that_site_now_A": 2.6, "Zn_to_that_A": 3.08, "over_the_lowest_form_eV": {"r²SCAN": 0.0}}, {"form": "C", "Zn": {"neighbours_A": {"Al": [2.69, 2.69, 2.69, 2.69, 2.69, 2.69, 2.7, 2.7], "Ru": [2.89, 2.89, 2.91, 2.91, 2.92, 2.92]}, "next_atom_beyond_those_A": 4.21, "Voronoi_volume_A3": 14.2, "from_the_nearest_Ru_site_A": 0.01, "Bader_charge_e": -0.38}, "emptiest_Ru_site_before_it_was_emptied": {"neighbours_A": {"Al": [2.58, 2.58, 2.58, 2.58, 2.58, 2.58, 2.58, 2.58], "Ru": [2.98, 2.98, 2.98, 2.98, 2.98, 2.98]}, "next_atom_beyond_those_A": 4.22, "Voronoi_volume_A3": 13.3}, "nearest_atom_to_that_site_now_A": 2.55, "Zn_to_that_A": 4.21, "over_the_lowest_form_eV": {"r²SCAN": 0.14}}], "main_hops": [{"hop": 1, "between_forms": ["B", "B"], "atoms_that_move_A": [["Zn", 3.19]], "Zn_at_the_top": {"neighbours_A": {"Al": [2.42, 2.42, 2.42, 2.42]}, "next_atom_beyond_those_A": 3.27, "Voronoi_volume_A3": 18.4, "Bader_charge_e": -0.61}, "top_over_its_two_ends_eV": {"r²SCAN": [1.88, 1.88]}, "top_over_the_lowest_form_eV": {"r²SCAN": 1.88}}, {"hop": 2, "between_forms": ["one that isn't listed", "C"], "atoms_that_move_A": [["Ru", 2.96]], "Ru_at_the_top": {"neighbours_A": {"Al": [2.38, 2.38, 2.38, 2.38]}, "next_atom_beyond_those_A": 3.28, "Voronoi_volume_A3": 17.6, "Bader_charge_e": -1.58}, "top_over_the_lowest_form_eV": {"r²SCAN": 2.21}}, {"hop": 3, "between_forms": ["B", "C"], "atoms_that_move_A": [["Ru", 2.94]], "Ru_at_the_top": {"neighbours_A": {"Al": [2.37, 2.37, 2.39, 2.39]}, "next_atom_beyond_those_A": 3.24, "Voronoi_volume_A3": 17.7, "Bader_charge_e": -1.62}, "top_over_its_two_ends_eV": {"r²SCAN": [2.31, 2.17]}, "top_over_the_lowest_form_eV": {"r²SCAN": 2.31}}], "lowest_route_in_any_direction": {"hops_in_a_repeat": 9, "repeat_A": 2.98, "highest_hop": 3, "migration_barrier_eV": {"r²SCAN": 2.31, "PBEsol": 2.43, "RPBE": 2.17}}}], "at_the_boundary": [{"defect": "Zn in place of Ru, with one Ru vacancy", "searched": {"PET-MAD": {"starts": 76, "forms": 57, "paths": 218}, "r²SCAN": {"forms": 17, "paths": 11, "further_tops_looked_at": 5}}, "forms": [{"form": "A", "Zn": {"height_A": 1.22, "neighbours_A": {"Al": [2.59, 2.71, 2.72, 2.73, 2.76, 2.77, 2.77], "Ru": [2.83, 2.83, 2.93, 2.93, 2.95]}, "next_atom_beyond_those_A": 3.49, "Voronoi_volume_A3": 16.3, "from_the_nearest_Ru_site_A": 0.09, "Bader_charge_e": -0.23}, "emptiest_Ru_site_before_it_was_emptied": {"height_A": 1.26, "neighbours_A": {"Ru": [2.51, 2.94, 2.94, 2.97, 2.97, 3.0], "Al": [2.57, 2.61, 2.61, 2.61, 2.64, 2.64, 2.65]}, "next_atom_beyond_those_A": 3.66, "Voronoi_volume_A3": 13.6}, "nearest_atom_to_that_site_now_A": 2.44, "Zn_to_that_A": 2.48, "over_the_lowest_form_eV": {"r²SCAN": 0.0}}, {"form": "B", "Zn": {"height_A": 1.33, "neighbours_A": {"Ru": [2.59, 2.83, 2.84, 2.85, 2.88], "Al": [2.63, 2.66, 2.67, 2.69, 2.71, 2.72, 2.73]}, "next_atom_beyond_those_A": 3.71, "Voronoi_volume_A3": 14.7, "from_the_nearest_Ru_site_A": 0.1, "Bader_charge_e": -0.32}, "emptiest_Ru_site_before_it_was_emptied": {"height_A": 0.0, "neighbours_A": {"Al": [2.56, 2.6, 2.63, 2.63, 2.68, 2.68, 2.68, 2.68], "Ru": [2.94, 2.94, 2.94, 2.94, 3.07, 3.07]}, "next_atom_beyond_those_A": 4.13, "Voronoi_volume_A3": 14.0}, "nearest_atom_to_that_site_now_A": 2.56, "Zn_to_that_A": 2.99, "over_the_lowest_form_eV": {"r²SCAN": 0.13}}, {"form": "C", "Zn": {"height_A": 0.03, "neighbours_A": {"Al": [2.63, 2.66, 2.67, 2.73, 2.75, 2.76, 2.76, 2.78], "Ru": [2.82, 2.89, 2.9, 2.94, 2.99]}, "next_atom_beyond_those_A": 4.12, "Voronoi_volume_A3": 14.9, "from_the_nearest_Ru_site_A": 0.04, "Bader_charge_e": -0.4}, "emptiest_Ru_site_before_it_was_emptied": {"height_A": 1.26, "neighbours_A": {"Ru": [2.51, 2.94, 2.94, 2.97, 2.97, 3.0], "Al": [2.57, 2.61, 2.61, 2.61, 2.64, 2.64, 2.65]}, "next_atom_beyond_those_A": 3.66, "Voronoi_volume_A3": 13.6}, "nearest_atom_to_that_site_now_A": 2.41, "Zn_to_that_A": 2.97, "over_the_lowest_form_eV": {"r²SCAN": 0.39}}, {"form": "D", "Zn": {"height_A": 2.53, "neighbours_A": {"Al": [2.65, 2.68, 2.68, 2.69, 2.71, 2.71, 2.72, 2.75], "Ru": [2.82, 2.82, 2.86, 2.94, 2.94]}, "next_atom_beyond_those_A": 4.15, "Voronoi_volume_A3": 14.6, "from_the_nearest_Ru_site_A": 0.08, "Bader_charge_e": -0.4, "moment_muB": 0.0}, "emptiest_Ru_site_before_it_was_emptied": {"height_A": 0.0, "neighbours_A": {"Al": [2.56, 2.6, 2.63, 2.63, 2.68, 2.68, 2.68, 2.68], "Ru": [2.94, 2.94, 2.94, 2.94, 3.07, 3.07]}, "next_atom_beyond_those_A": 4.13, "Voronoi_volume_A3": 14.0}, "nearest_atom_to_that_site_now_A": 2.56, "Zn_to_that_A": 3.15, "over_the_lowest_form_eV": {"r²SCAN": 0.74}}, {"form": "E", "Zn": {"height_A": 0.08, "neighbours_A": {"Al": [2.61, 2.64, 2.71, 2.74, 2.74, 2.75, 2.86, 2.86], "Ru": [2.81, 2.81, 2.88, 2.88, 2.93]}, "next_atom_beyond_those_A": 4.05, "Voronoi_volume_A3": 14.8, "from_the_nearest_Ru_site_A": 0.11, "Bader_charge_e": -0.44}, "emptiest_Ru_site_before_it_was_emptied": {"height_A": 2.46, "neighbours_A": {"Al": [2.54, 2.54, 2.56, 2.58, 2.59, 2.6, 2.6, 2.62], "Ru": [2.97, 2.97, 2.99, 3.04, 3.04, 3.07]}, "next_atom_beyond_those_A": 4.13, "Voronoi_volume_A3": 13.3}, "nearest_atom_to_that_site_now_A": 2.53, "Zn_to_that_A": 3.18, "over_the_lowest_form_eV": {"r²SCAN": 0.86}}, {"form": "F", "Zn": {"height_A": 0.01, "neighbours_A": {"Al": [2.63, 2.68, 2.69, 2.71, 2.79, 2.79, 2.8, 2.8], "Ru": [2.87, 2.87, 2.91, 2.91, 3.01, 3.02]}, "next_atom_beyond_those_A": 4.1, "Voronoi_volume_A3": 14.8, "from_the_nearest_Ru_site_A": 0.04, "Bader_charge_e": -0.29}, "emptiest_Ru_site_before_it_was_emptied": {"height_A": 2.46, "neighbours_A": {"Al": [2.54, 2.54, 2.56, 2.58, 2.59, 2.6, 2.6, 2.62], "Ru": [2.97, 2.97, 2.99, 3.04, 3.04, 3.07]}, "next_atom_beyond_those_A": 4.13, "Voronoi_volume_A3": 13.3}, "nearest_atom_to_that_site_now_A": 2.47, "Zn_to_that_A": 4.1, "over_the_lowest_form_eV": {"r²SCAN": 0.89}}, {"form": "G", "Zn": {"height_A": 2.43, "neighbours_A": {"Al": [2.67, 2.68, 2.68, 2.69, 2.72, 2.72, 2.75, 2.79], "Ru": [2.82, 2.83, 2.87, 2.94, 2.99, 2.99]}, "next_atom_beyond_those_A": 4.17, "Voronoi_volume_A3": 14.4, "from_the_nearest_Ru_site_A": 0.06, "Bader_charge_e": -0.3}, "emptiest_Ru_site_before_it_was_emptied": {"height_A": 2.46, "neighbours_A": {"Al": [2.54, 2.54, 2.56, 2.58, 2.59, 2.6, 2.6, 2.62], "Ru": [2.97, 2.97, 2.99, 3.04, 3.04, 3.07]}, "next_atom_beyond_those_A": 4.13, "Voronoi_volume_A3": 13.3}, "nearest_atom_to_that_site_now_A": 2.35, "Zn_to_that_A": 4.88, "over_the_lowest_form_eV": {"r²SCAN": 1.21}}], "main_hops": [{"hop": 1, "between_forms": ["C", "B"], "atoms_that_move_A": [["Zn", 3.03]], "Zn_at_the_top": {"height_A": 0.65, "neighbours_A": {"Al": [2.41, 2.43, 2.48, 2.75], "Ru": [2.47]}, "next_atom_beyond_those_A": 3.18, "Voronoi_volume_A3": 18.1, "Bader_charge_e": -0.44}, "top_over_its_two_ends_eV": {"r²SCAN": [1.17, 1.43]}, "top_over_the_lowest_form_eV": {"r²SCAN": 1.56}}, {"hop": 2, "between_forms": ["C", "F"], "atoms_that_move_A": [["Ru", 2.96]], "Ru_at_the_top": {"height_A": 1.83, "neighbours_A": {"Al": [2.39, 2.4, 2.41, 2.41]}, "next_atom_beyond_those_A": 3.23, "Voronoi_volume_A3": 17.5, "Bader_charge_e": -1.57, "moment_muB": 0.01}, "top_over_its_two_ends_eV": {"r²SCAN": [2.06, 1.57]}, "top_over_the_lowest_form_eV": {"r²SCAN": 2.46}}, {"hop": 3, "between_forms": ["E", "D"], "atoms_that_move_A": [["Zn", 3.26]], "Zn_at_the_top": {"height_A": 1.22, "neighbours_A": {"Al": [2.38, 2.43, 2.43, 2.44]}, "next_atom_beyond_those_A": 3.15, "Voronoi_volume_A3": 18.6, "Bader_charge_e": -0.79, "moment_muB": 0.0}, "top_over_its_two_ends_eV": {"r²SCAN": [1.99, 2.11]}, "top_over_the_lowest_form_eV": {"r²SCAN": 2.85}}, {"hop": 4, "between_forms": ["D", "G"], "atoms_that_move_A": [["Ru", 3.08]], "Ru_at_the_top": {"height_A": 1.27, "neighbours_A": {"Al": [2.36, 2.4, 2.4, 2.4]}, "next_atom_beyond_those_A": 3.27, "Voronoi_volume_A3": 18.2, "Bader_charge_e": -1.75}, "top_over_its_two_ends_eV": {"r²SCAN": [2.7, 2.23]}, "top_over_the_lowest_form_eV": {"r²SCAN": 3.44}}], "lowest_route_along_[1-10]": {"hops_in_a_repeat": 6, "repeat_A": {"[1-10]": 4.22, "[11-1]": 0.0}, "highest_hop": 2, "migration_barrier_eV": {"r²SCAN": 2.46, "PBEsol": 2.49, "RPBE": 2.28}}, "lowest_route_along_[11-1]": {"hops_in_a_repeat": 13, "repeat_A": {"[1-10]": 0.0, "[11-1]": 5.17}, "highest_hop": 4, "migration_barrier_eV": {"r²SCAN": 3.44, "PBEsol": 3.53, "RPBE": 3.22}}}], "result": {"in the perfect crystal": {"migration_barrier_eV": {"r²SCAN": 2.31, "PBEsol": 2.43, "RPBE": 2.17}}, "along [1-10]": {"migration_barrier_eV": {"r²SCAN": 2.46, "PBEsol": 2.49, "RPBE": 2.28}}, "along [11-1]": {"migration_barrier_eV": {"r²SCAN": 3.44, "PBEsol": 3.53, "RPBE": 3.22}}, "segregation_energy_eV_negative_if_bound": {"r²SCAN": -0.66, "PBEsol": -0.66, "RPBE": -0.65}, "easiest_top_over_the_lowest_state_in_the_perfect_crystal_eV": {"r²SCAN": 1.8, "PBEsol": 1.82, "RPBE": 1.63}, "easiest_direction_less_the_perfect_crystal_eV": {"r²SCAN": 0.14, "PBEsol": 0.06, "RPBE": 0.11}, "agreement": "The methods agree on the sign. In r²SCAN, PBEsol and RPBE the migration barrier is higher along the boundary. They span 0.08 eV, or 57% of the largest.", "with_the_segregation_energy_counted": {"about": "That difference plus the segregation energy is the change in the activation energy of the flux that this defect carries, while it's dilute and in equilibrium with the perfect crystal. A strongly bound one soon fills its sites, and then gains less. Another defect may carry more.", "easiest_direction_less_the_perfect_crystal_eV": {"r²SCAN": -0.51, "PBEsol": -0.6, "RPBE": -0.54}, "agreement": "The methods agree on the sign. In r²SCAN, PBEsol and RPBE that flux has a lower activation energy along the boundary. They span 0.09 eV, or 15% of the largest."}, "log10_rates": {"about": "The common logarithm of (kT/h) exp(−E/kT), per second, with that migration barrier as E. The prefactor is assumed, and entropies and correlation are left out, so it may be off by a few powers of ten. It's for a defect that is already there.", "at_100_C": {"easiest direction": {"r²SCAN": -20.3, "PBEsol": -20.7, "RPBE": -17.9, "spread": 2.8}, "perfect crystal": {"r²SCAN": -18.3, "PBEsol": -19.9, "RPBE": -16.4, "spread": 3.5}}, "at_400_C": {"easiest direction": {"r²SCAN": -5.3, "PBEsol": -5.5, "RPBE": -3.9, "spread": 1.6}, "perfect crystal": {"r²SCAN": -4.1, "PBEsol": -5.0, "RPBE": -3.1, "spread": 1.9}}}}, "structures": {"of": "Zn in place of Ru, with one Ru vacancy, at the boundary, relaxed in r²SCAN", "cell_A": [[8.4373, 5.1668, 0.0], [-8.4373, 5.1668, 0.0], [0.0, 0.0, 27.0687]], "boundary_at_z_A": 13.53, "symbols": "Al Al Al Al Al Al Al Al Al Al Al Al Ru Ru Ru Ru Ru Ru Ru Ru Ru Ru Ru Ru Al Al Al Al Al Al Al Al Al Al Al Al Al Al Al Al Al Al Al Al Al Al Al Al Al Al Al Al Al Al Al Al Al Al Al Al Al Al Al Al Al Al Al Al Al Al Al Al Al Al Al Al Al Al Al Al Al Al Al Al Al Al Al Al Al Al Al Al Al Al Al Al Al Al Al Al Ru Ru Ru Ru Ru Ru Ru Ru Ru Ru Ru Ru Ru Ru Ru Ru Ru Ru Ru Ru Ru Ru Ru Ru Ru Ru Ru Ru Ru Ru Ru Ru Ru Ru Ru Ru Ru Ru Ru Ru Ru Ru Ru Ru Ru Ru Ru Ru Ru Ru Ru Ru Ru Ru Ru Ru Ru Ru Ru Ru Ru Ru Ru Ru Ru Ru Ru Ru Ru Ru Ru Ru Ru Ru Zn", "lowest_form_A": [[-3.16, 6.12, 0.0], [-1.06, 7.74, 1.36], [-1.06, 7.74, 25.71], [1.06, 0.95, 0.0], [3.16, 2.57, 1.36], [3.16, 2.57, 25.71], [1.06, 6.12, 0.0], [3.16, 7.74, 1.36], [3.16, 7.74, 25.71], [5.27, 6.12, 0.0], [7.38, 7.74, 1.36], [7.38, 7.74, 25.71], [-3.16, 8.68, 0.0], [-1.06, 10.3, 1.26], [-1.06, 10.3, 25.81], [1.06, 3.52, 0.0], [3.16, 5.14, 1.26], [3.16, 5.14, 25.81], [1.06, 8.68, 0.0], [3.16, 10.3, 1.26], [3.16, 10.3, 25.81], [5.27, 8.68, 0.0], [7.38, 10.3, 1.26], [7.38, 10.3, 25.81], [-3.16, 9.44, 2.52], [-1.06, 6.05, 3.75], [-3.16, 7.76, 4.92], [-1.06, 9.51, 6.17], [-3.16, 6.04, 7.37], [-1.05, 7.8, 8.61], [-3.16, 9.49, 9.79], [-0.97, 6.14, 10.96], [-3.16, 7.87, 12.19], [-1.05, 9.4, 13.53], [-3.16, 7.63, 14.89], [-1.05, 6.02, 16.03], [-3.16, 9.42, 17.28], [-1.05, 7.73, 18.45], [-3.16, 5.98, 19.71], [-1.06, 9.47, 20.9], [-3.16, 7.72, 22.15], [-1.06, 6.03, 23.32], [-3.16, 9.42, 24.55], [1.05, 4.28, 2.52], [3.16, 0.89, 3.75], [1.05, 2.59, 4.92], [3.16, 4.34, 6.17], [1.05, 0.88, 7.36], [3.16, 2.63, 8.61], [1.05, 4.35, 9.8], [3.08, 0.97, 10.96], [1.05, 2.64, 12.17], [3.16, 4.23, 13.53], [1.08, 2.55, 14.89], [3.16, 0.86, 16.03], [1.07, 4.26, 17.28], [3.16, 2.57, 18.45], [1.06, 0.82, 19.7], [3.16, 4.3, 20.9], [1.05, 2.55, 22.15], [3.16, 0.86, 23.32], [1.05, 4.26, 24.55], [1.05, 9.44, 2.52], [3.16, 6.05, 3.75], [1.05, 7.75, 4.92], [3.16, 9.52, 6.17], [1.05, 6.04, 7.36], [3.18, 7.81, 8.61], [1.06, 9.52, 9.79], [3.18, 6.11, 11.02], [1.06, 7.81, 12.17], [3.06, 9.37, 13.59], [1.03, 7.72, 14.89], [3.18, 6.02, 16.05], [1.04, 9.43, 17.28], [3.17, 7.74, 18.46], [1.05, 5.98, 19.7], [3.16, 9.47, 20.89], [1.05, 7.72, 22.15], [3.16, 6.03, 23.32], [1.05, 9.43, 24.55], [5.27, 9.44, 2.52], [7.38, 6.05, 3.75], [5.27, 7.75, 4.91], [7.38, 9.52, 6.17], [5.27, 6.04, 7.37], [7.36, 7.81, 8.61], [5.27, 9.48, 9.73], [7.37, 6.11, 11.02], [5.27, 7.71, 12.19], [7.48, 9.37, 13.59], [5.27, 7.68, 14.92], [7.37, 6.02, 16.05], [5.27, 9.42, 17.26], [7.38, 7.74, 18.46], [5.27, 5.98, 19.7], [7.38, 9.47, 20.89], [5.27, 7.72, 22.15], [7.38, 6.03, 23.32], [5.27, 9.42, 24.55], [-3.17, 6.85, 2.46], [-1.05, 8.63, 3.74], [-3.16, 10.34, 4.94], [-1.06, 6.93, 6.17], [-3.16, 8.63, 7.36], [-1.05, 5.21, 8.61], [-3.16, 6.9, 9.84], [-1.05, 8.69, 11.07], [-1.07, 6.78, 13.5], [-1.08, 8.6, 15.98], [-3.16, 6.84, 17.27], [-1.06, 5.15, 18.44], [-3.17, 8.57, 19.7], [-1.06, 6.88, 20.9], [-3.16, 10.31, 22.13], [-1.05, 8.6, 23.33], [-3.17, 6.84, 24.61], [1.05, 1.69, 2.46], [3.16, 3.46, 3.74], [1.05, 5.18, 4.93], [3.16, 1.76, 6.17], [1.05, 3.46, 7.37], [3.16, 0.04, 8.6], [1.02, 1.78, 9.78], [3.16, 3.52, 11.07], [1.03, 0.08, 12.27], [3.18, 1.62, 13.5], [1.04, -0.0, 14.82], [3.19, 3.43, 15.98], [1.05, 1.68, 17.27], [3.17, -0.02, 18.44], [1.05, 3.4, 19.7], [3.16, 1.72, 20.9], [1.05, 5.14, 22.14], [3.16, 3.44, 23.33], [1.05, 1.67, 24.61], [1.05, 6.85, 2.46], [3.16, 8.63, 3.74], [1.05, 10.34, 4.93], [3.16, 6.93, 6.17], [1.06, 8.63, 7.37], [3.16, 5.21, 8.6], [1.09, 6.95, 9.78], [3.21, 8.74, 11.13], [1.08, 5.24, 12.27], [3.17, 6.85, 13.54], [1.07, 5.16, 14.82], [3.16, 8.61, 16.0], [1.06, 6.85, 17.27], [3.17, 5.14, 18.47], [1.05, 8.57, 19.7], [3.16, 6.88, 20.9], [1.05, 10.31, 22.14], [3.16, 8.61, 23.33], [1.05, 6.84, 24.61], [5.27, 6.85, 2.46], [7.38, 8.63, 3.74], [5.27, 10.34, 4.93], [7.38, 6.93, 6.17], [5.27, 8.62, 7.34], [7.38, 5.21, 8.6], [5.27, 6.92, 9.8], [7.33, 8.74, 11.13], [5.28, 5.22, 12.28], [7.38, 6.85, 13.54], [5.27, 5.12, 14.8], [7.39, 8.61, 16.0], [5.27, 6.85, 17.28], [7.38, 5.14, 18.47], [5.27, 8.57, 19.7], [7.38, 6.88, 20.9], [5.27, 10.31, 22.14], [7.38, 8.61, 23.33], [5.27, 6.83, 24.61], [-3.16, 5.28, 12.31]], "top_of_the_easiest_route_A": [[-3.16, 6.12, 0.0], [-1.06, 7.74, 1.36], [-1.06, 7.74, 25.71], [1.06, 0.95, 0.0], [3.16, 2.57, 1.36], [3.16, 2.57, 25.71], [1.06, 6.12, 0.0], [3.16, 7.74, 1.36], [3.16, 7.74, 25.71], [5.27, 6.12, 0.0], [7.38, 7.74, 1.36], [7.38, 7.74, 25.71], [-3.16, 8.68, 0.0], [-1.06, 10.3, 1.26], [-1.06, 10.3, 25.81], [1.06, 3.52, 0.0], [3.16, 5.14, 1.26], [3.16, 5.14, 25.81], [1.06, 8.68, 0.0], [3.16, 10.3, 1.26], [3.16, 10.3, 25.81], [5.27, 8.68, 0.0], [7.38, 10.3, 1.26], [7.38, 10.3, 25.81], [-3.16, 9.43, 2.52], [-1.06, 6.04, 3.75], [-3.16, 7.72, 4.92], [-1.06, 9.48, 6.18], [-3.18, 6.0, 7.34], [-1.04, 7.78, 8.61], [-3.18, 9.42, 9.77], [-0.92, 6.21, 10.9], [-3.23, 7.47, 12.18], [-1.01, 9.52, 13.58], [-3.24, 7.85, 14.9], [-1.06, 6.04, 16.12], [-3.16, 9.5, 17.26], [-1.05, 7.78, 18.47], [-3.17, 6.04, 19.7], [-1.05, 9.5, 20.9], [-3.16, 7.75, 22.14], [-1.06, 6.05, 23.33], [-3.16, 9.44, 24.55], [1.05, 4.26, 2.52], [3.16, 0.87, 3.74], [1.05, 2.56, 4.93], [3.16, 4.3, 6.18], [1.02, 0.84, 7.33], [3.18, 2.6, 8.62], [1.04, 4.31, 9.82], [3.17, 0.85, 11.0], [0.91, 2.67, 12.12], [3.1, 4.25, 13.54], [1.05, 2.62, 14.9], [3.21, 0.93, 16.04], [1.06, 4.33, 17.31], [3.17, 2.62, 18.46], [1.06, 0.86, 19.7], [3.17, 4.34, 20.91], [1.06, 2.58, 22.16], [3.16, 0.88, 23.33], [1.06, 4.27, 24.55], [1.05, 9.43, 2.51], [3.16, 6.03, 3.74], [1.05, 7.72, 4.92], [3.15, 9.48, 6.15], [1.05, 6.0, 7.37], [3.18, 7.76, 8.58], [1.05, 9.45, 9.82], [3.15, 6.0, 11.05], [1.15, 7.83, 12.13], [3.28, 9.43, 13.49], [1.13, 7.83, 14.96], [3.19, 6.12, 16.09], [1.06, 9.49, 17.28], [3.18, 7.79, 18.46], [1.06, 6.03, 19.72], [3.17, 9.5, 20.9], [1.06, 7.75, 22.15], [3.16, 6.05, 23.33], [1.06, 9.44, 24.55], [5.27, 9.43, 2.51], [7.37, 6.03, 3.74], [5.26, 7.72, 4.89], [7.39, 9.48, 6.17], [5.28, 6.0, 7.39], [7.35, 7.75, 8.6], [5.16, 9.45, 9.59], [7.36, 6.07, 11.05], [5.15, 7.45, 12.3], [7.54, 9.38, 13.77], [5.29, 7.85, 14.91], [7.39, 6.05, 16.03], [5.29, 9.54, 17.21], [7.4, 7.77, 18.49], [5.28, 6.04, 19.71], [7.38, 9.49, 20.92], [5.28, 7.75, 22.14], [7.38, 6.05, 23.33], [5.27, 9.44, 24.55], [-3.16, 6.84, 2.46], [-1.06, 8.61, 3.74], [-3.17, 10.31, 4.94], [-1.06, 6.89, 6.18], [-3.16, 8.58, 7.37], [-1.08, 5.16, 8.62], [-3.14, 6.82, 9.82], [-1.08, 8.64, 11.18], [-3.08, 5.33, 14.62], [-1.05, 8.62, 15.96], [-3.15, 6.93, 17.26], [-1.06, 5.19, 18.5], [-3.16, 8.62, 19.7], [-1.05, 6.92, 20.91], [-3.16, 10.34, 22.14], [-1.05, 8.62, 23.33], [-3.16, 6.85, 24.61], [1.05, 1.68, 2.46], [3.16, 3.44, 3.74], [1.05, 5.15, 4.93], [3.16, 1.73, 6.16], [1.05, 3.42, 7.4], [3.11, 0.02, 8.57], [1.05, 1.71, 9.77], [3.13, 3.43, 11.09], [1.07, 0.09, 12.26], [3.07, 1.7, 13.53], [1.1, 0.05, 14.8], [3.14, 3.53, 16.02], [1.06, 1.73, 17.27], [3.18, 0.03, 18.46], [1.06, 3.45, 19.72], [3.16, 1.75, 20.9], [1.06, 5.17, 22.14], [3.16, 3.46, 23.33], [1.05, 1.68, 24.62], [1.05, 6.84, 2.46], [3.16, 8.61, 3.73], [1.04, 10.32, 4.91], [3.16, 6.88, 6.16], [1.06, 8.59, 7.36], [3.17, 5.17, 8.61], [1.11, 6.91, 9.78], [3.25, 8.63, 11.06], [0.98, 5.22, 12.28], [3.08, 6.83, 13.56], [1.08, 5.26, 14.89], [3.2, 8.71, 15.99], [1.06, 6.92, 17.3], [3.18, 5.2, 18.48], [1.06, 8.62, 19.71], [3.17, 6.92, 20.9], [1.06, 10.34, 22.14], [3.17, 8.63, 23.33], [1.05, 6.85, 24.62], [5.27, 6.84, 2.45], [7.38, 8.61, 3.74], [5.27, 10.32, 4.92], [7.36, 6.89, 6.16], [5.27, 8.57, 7.31], [7.39, 5.17, 8.64], [5.27, 6.89, 9.85], [6.31, 9.48, 11.71], [5.26, 4.99, 12.26], [7.37, 6.9, 13.54], [5.25, 5.24, 14.77], [7.4, 8.64, 16.07], [5.29, 6.92, 17.28], [7.39, 5.18, 18.46], [5.28, 8.63, 19.69], [7.39, 6.91, 20.91], [5.27, 10.34, 22.14], [7.38, 8.62, 23.34], [5.27, 6.85, 24.61], [-1.0, 6.79, 13.53]]}, "notes_on_the_results": {"doubts": ["For Zn in place of Ru, with one Ru vacancy, at the boundary: in this narrow cell it can travel through its periodic image, by a closed row of displaced atoms or by leaving a part of itself behind, which is no lone defect's route. Such forms, and the hops whose proposed paths do so, were set aside. "]}, "run_times": ["search for forms and paths on the learned potential PET-MAD, 2 runs (175 atoms): 398 to 1,150 s each on 16 vCPUs (AMD EPYC).", "r²SCAN relaxations of forms, paths and saddles in the DFT code, 11 runs (175 atoms): 11 to 86 s each on one H100.", "force constants on the learned potential PET-MAD, from which DFT's optimiser starts, 9 runs (175 atoms): 37 to 262 s each on 8 vCPUs (AMD EPYC, Intel Xeon).", "search for forms and paths on the learned potential PET-MAD, 11 runs (127 to 175 atoms): 2 to 252 s each on 8 vCPUs (AMD EPYC, Intel Xeon).", "r²SCAN single point, with a search for lower electronic states, in the DFT code, 17 runs (127 to 175 atoms): 32 to 149 s each on one H100.", "PBEsol stresses of the perfect crystal, for its lattice, in the DFT code (2 atoms): 5 s on 16 vCPUs (AMD EPYC).", "PBEsol single point, with a search for lower electronic states, in the DFT code, 7 runs (127 to 176 atoms): 18 to 21 s each on one H100.", "RPBE stresses of the perfect crystal, for its lattice, in the DFT code (2 atoms): 5 s on 16 vCPUs (AMD EPYC).", "RPBE single point, with a search for lower electronic states, in the DFT code, 6 runs (127 to 175 atoms): 19 to 30 s each on one H100.", "r²SCAN single point, with a search for lower electronic states, in the DFT code, 2 runs (128 to 176 atoms): 28 to 91 s each on one H200.", "RPBE single point, with a search for lower electronic states, in the DFT code, 2 runs (128 to 176 atoms): 17 to 20 s each on one H200.", "r²SCAN relaxations of forms, paths and saddles in the DFT code, 10 runs (127 atoms): 148 to 738 s each on 8 vCPUs (AMD EPYC 9755).", "PBEsol single point, with a search for lower electronic states, in the DFT code (128 atoms): 17 s on one H200."]}